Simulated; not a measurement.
{"formula": "KTi5Se8", "space_group": "C2/m", "property": "band gap", "method": {"name": "HSE06, without phonons or spin–orbit coupling", "program": "dft", "known_error": "In our tests on 44 magnetic insulators of 3d metals, HSE06 missed the measured gap, mostly an edge of absorption, by 0.7 eV on average, and was usually too wide."}, "notes": ["Whether the gap is direct is judged in the zone of the magnetic cell, which is twice as large as the crystal's primitive cell and folds its bands.", "HSE06 can hold up moments and open a false gap in a compound that is really a metal, as many with one d electron or a mixed valence are.", "The remaining notes are on the crystal's structure and ground state.", "Without a U, r²SCAN can turn an insulating sulfide or selenide with moments into a metal, as r²SCAN did GaV₄S₈ in our tests, though most such metals had no gap in HSE06 either.", "r²SCAN can give a metal moments that are too large, or that the real one lacks, and can choose the wrong order."], "caution": "Some of these results are doubtful; see the notes after them.", "structure": {"cell": {"a": 18.976, "b": 3.656, "c": 9.149, "beta": 104.54}, "sites": [["K", "2a", 0, 0, 0], ["Ti", "2d", 0, 0.5, 0.5], ["Ti", "4i", 0.1545, 0, 0.491], ["Ti", "4i", 0.2088, 0, 0.8522], ["Se", "4i", 0.0737, 0, 0.6704], ["Se", "4i", 0.26, 0, 0.339], ["Se", "4i", 0.3388, 0, 0.0036], ["Se", "4i", 0.4135, 0, 0.6815]], "relaxed_in": "r²SCAN", "starting_structure": "a calculated one from the Materials Project"}, "values": {"band_gap_eV": 0.71, "gap_type": "indirect, but nearly direct", "least_direct_gap_eV": 0.72, "sizes_of_the_largest_moments_within_atomic_spheres_μB": {"Ti": 0.79}}, "ground_state": {"method": "r²SCAN", "program": "dft", "energy_above_hull_meV_per_atom": 0, "band_gap_eV": 0.0, "magnetic_order": "antiferromagnetic", "kind_of_order_is_decided_in_this_method": false}, "notes_on_the_results": {"notes": ["HSE06's state is the lower of two that were found with the d or f orbitals filled differently, by 9 meV per atom.", "The structure was relaxed as a metal's, since r²SCAN leaves it no gap.", "The remaining notes are on the crystal's structure and ground state.", "The magnetic order is undecided, since the lowest states are too close to rank with confidence."]}, "run_times": {"this_property": ["HSE06 single point with band energies (28 atoms, 24 k-points, bands at 8 k-points, spin-polarised): 4.1 min on 32 vCPUs (AMD EPYC).", "PBEsol+U single point, 2 runs (28 atoms, 5 k-points, spin-polarised): 18 to 25 s each on 4 vCPUs (AMD EPYC).", "PBEsol+U search for the lowest filling of the orbitals (28 atoms, 5 k-points, spin-polarised, light settings): 14 min on 4 vCPUs (AMD EPYC).", "HSE06 single point with band energies, 3 runs (28 atoms, 24 k-points, spin-polarised): from 54 min (bands at 8 k-points) to 80 min (bands at 15 k-points) on 32 vCPUs (AMD EPYC), summing to 3.5 h.", "Together these used 114 vCPU-hours."]}}